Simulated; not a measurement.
{"subject": "MgZnO₂ with Ge on 6.25% of the Mg sites (1.3×10²¹ cm⁻³)", "series": ["Dopants on 6.25% of the Mg sites of MgZnO₂ (1.3×10²¹ cm⁻³)", "Ge on Mg in MgZnO₂"], "host": {"name": "MgZnO₂", "space_group": "Pmc2_1", "conventional_vectors_ang": {"a": [-3.265, 0.0, 0.0], "b": [0.0, 5.614, 0.0], "c": [0.0, 0.0, -5.153]}, "about": "Its lattice was relaxed beforehand in our DFT code, with r²SCAN. It's an ordered model of an alloy whose real crystals are usually disordered.", "conduction_edge_at": "Γ", "valence_edge_at": "Γ"}, "cell": {"about": "One neutral dopant in a periodic cell with the undoped lattice, so the dopants form an ordered array, all of them substitutional, with no pairs, clusters or compensating defects. It doesn't show whether so much can be dissolved, or how much of it would be active in a real sample. In particular, one neutral dopant can't form a negative DX centre by taking another's electron.", "formula": "Mg15Zn16O32Ge", "nearest_dopants_apart_ang": 10.0, "vectors_ang": [[6.529, 5.614, 5.153], [-6.529, -5.614, 5.153], [6.529, -5.614, -5.153]]}, "structure": {"method": "r²SCAN in VASP 6.6.1 (our patched build), on a k-mesh of 3×3×3, through Γ, with our own optimiser. PBEsol first relaxed 6 starts with no symmetry in a cell of 64 atoms: the dopant on its site, with its neighbours moved out or in, with a bond broken in either of two ways, and shaken. r²SCAN then relaxed the lowest few there, each with the symmetry that it nearly had, and the best once more with no symmetry and a bond stretched. That search was repeated in a cell of 32 atoms, where free electrons cost more, and its best form, if new, was tried too. A form with less symmetry is taken only if it's lower by about 0.03 eV. In r²SCAN, a dopant whose valence differs from the replaced atom's began with a moment, and unless one is given lost it, or was lower without it. A hybrid's own relaxation, which wasn't run, might trap a carrier that this leaves free.", "known_error": "The search can miss a lower form for a dopant with two or more spare electrons. ", "site": "Mg site, beside 4 O", "point_group": "m", "keeps_the_site's_symmetry": true, "dopant's_move_ang": 0.08, "bonds_ang": ["O 1.939", "O 1.939", "O 1.944", "O 2.797"], "the_replaced_atom's_bonds_ang": ["O 1.957", "O 1.957", "O 1.967", "O 1.973"], "atoms_near_the_dopant_ang": ["Ge 0.000 0.000 0.000", "O 1.527 0.887 0.800", "O -1.527 0.887 0.800", "O 0.000 -1.751 0.844", "O 0.000 -0.008 -2.797", "Mg 3.213 0.033 0.096", "Mg -3.213 0.033 0.096", "Zn 1.614 -2.783 0.100", "Zn -1.614 -2.783 0.099", "Zn 1.609 2.793 0.097", "Zn -1.609 2.793 0.097", "Zn -1.654 0.957 -2.605", "Zn 1.655 0.957 -2.605", "Mg 0.000 -1.924 -2.641", "Zn -1.609 0.935 2.843", "Zn 1.609 0.935 2.843", "Mg 0.000 -1.857 2.851", "O 0.000 0.002 3.433", "O -1.602 -2.780 -1.895", "O 1.602 -2.780 -1.895", "O -3.239 0.008 -1.881", "O 3.238 0.008 -1.881", "O -1.630 2.799 -1.889", "O 1.630 2.799 -1.889", "O 3.237 -1.827 0.673", "O -3.237 -1.827 0.673", "O 0.000 3.773 0.673"]}, "lattice_strain": {"method": "r²SCAN in VASP 6.6.1 (our patched build): the doped cell's stress, less the undoped cell's and corrected for the plane waves' cutoff and the forces left on its atoms, over the host's stiffness. This is the strain that would free the cell, to first order, averaged over the dopant's orientations. It includes the free carriers' own effect. The bands below are at the undoped lattice, and the gap's further change is the undoped host's under this strain, in r²SCAN.", "known_error": "Against measured lattices, for 17 dopants in Si, Ge, diamond, GaAs, GaSb and two oxides, the median error in the strain over the dopants' density was 0.25 Å³, or 9%, with every sign right, which passed our check. In those oxides, Nb's in SrTiO₃ was 1% too large, and Sn's in In₂O₃ 37% too small. It has no layered host.", "mean_linear_strain_percent": 0.21, "by_axis_percent": {"along a": -0.184, "along b": -0.243, "along c": 1.057}, "linear_strain_over_the_dopants'_density_ang3": 1.59, "gap's_further_change_eV": -0.036}, "bands": {"method": "Each method is a self-consistent run in VASP 6.6.1 (our patched build) on the structure above, with a Gaussian smearing of 0.08 eV and no spin–orbit coupling. Our own script unfolds its orbitals by projecting them on the host's Bloch states. A doped cell's band edge is where most of the weight of the host's edge state has gone, so the dopant's own states may lie in the gap beyond it. Where the dopant splits degenerate states, an edge or valley is the mean of those that fold onto one k-point of the cell. Changes are from the same cell with no dopant, and an edge's own shift is against the mean potential at the cores of the host's atoms beyond the dopant's neighbours. A share on an atom is that of the weight within all the atoms' spheres. Carriers count as free where over half of their orbital (or 35%, if that gives a whole number of them) lies on the host's few states nearest the edge, or nearly all on its nearest dozen, and the edge itself holds some. Two filled orbitals that share one such state evenly count as one. The plane waves reach 430 eV, with the PAW files Ge_d_GW, Mg_GW, O_GW and Zn_GW. The array folds host states near the conduction edge onto each other, and the dopant's self-consistent potential mixes them. The scattering potential is the root-mean-square matrix element between those that first become nearly level, about 1.26 eV from the edge and 0.74 Å⁻¹ apart, times the cell's volume. Where a second band is nearly level at the same wavevector, the mean includes the element with it too, which may be zero by symmetry. In the Born approximation the rate of scattering between them goes as its square. It isn't a mobility, and says nothing of scattering between other states. It's left out where the dopant mixes them strongly with further levels. Levels are from the doped cell's valence edge, and their ranges are over the k-points that were run. The dopant's own are the states with over a quarter of their weight on it, within the energies that were looked at. For these levels, an edge that isn't well defined is taken as the undoped cell's, aligned by the potential at the cores, or, in a cell with no free carriers or partly filled band, as its lowest empty level, if that is higher.", "known_error": "Which of a dopant's carriers are bound, and its own levels, weren't checked against measurements, and one dopant in a cell can't be a mixture of charge states. Mo on 6.25% of In₂O₃'s In sites has no free electrons here in HSE06, though measured Mo-doped films have 2 to 5×10²⁰ cm⁻³. In our tests on F in ZnO and Al in Si, a cutoff of 620 eV with finer grids moved the meta-GGAs' change of gap, Fermi level and mass by at most 1%. For Al in 54 atoms of Si, a finer k-mesh moved HSE06's by 3%, 1% and under 1%. The array's shape matters. For 147 dopants in two shapes of cell, scaled to one concentration, r²SCAN's change of gap differed by a median of 0.012 eV (28% of it), and for one in ten by over 0.04 eV, or more than its own size.", "HSE06, a screened hybrid": {"k_mesh": "2×2×2, shifted off Γ", "spin": "It was run without spin.", "outcome": "It gives no free carriers.", "undoped_gap_eV": 3.844, "conduction_edge": {"note": "It isn't well defined, since the dopant spreads its weight over levels that lie well apart.", "split_between": [{"shift_eV": -2.112, "weight_percent": 21}, {"shift_eV": 0.407, "weight_percent": 76}]}, "valence_edge": {"note": "It isn't well defined, since the dopant spreads its weight over levels that lie well apart.", "split_between": [{"shift_eV": -0.087, "weight_percent": 66}, {"shift_eV": 0.225, "weight_percent": 22}]}, "gap_between_the_cell's_filled_and_empty_bands_at_the_k_points_run_eV": 2.353, "conduction_band_at_the_level_that_one_electron_for_each_dopant_would_reach": {"slope_over_the_undoped_band's": 0.87, "with_only_the_seven_nearest_put_down_to_the_array": 0.86, "with_the_array's_own_slowing": 0.74, "weight_kept_percent": 80, "on_the_dopant_percent": 4.3, "mostly_in_its_shell": "p", "on_the_replaced_atom_when_undoped_percent": 0.6}, "impurity_bands_in_the_gap": [{"mean_eV": 0.15, "range_eV": [0.07, 0.24], "filled_percent": 100, "on_the_dopant_percent": 0, "on_its_neighbours_percent": 22, "can_hold_electrons": 4}, {"mean_eV": 1.87, "range_eV": [1.73, 1.9], "filled_percent": 100, "on_the_dopant_percent": 34, "on_its_neighbours_percent": 51, "can_hold_electrons": 2}], "dopant's_own_levels": [{"shell": "s", "lies": "in the gap", "mean_eV": 1.87, "range_eV": [1.85, 1.9], "filled_percent": 100, "on_the_dopant_percent": 34}], "energies_looked_at_eV": [-1.3, 7.8]}, "r²SCAN, a meta-GGA": {"k_mesh": "3×3×3, through Γ", "spin": "It was run without spin.", "outcome": "It gives no free carriers.", "undoped_gap_eV": 2.658, "conduction_edge": {"note": "It isn't well defined, since the dopant spreads its weight over levels that lie well apart.", "split_between": [{"shift_eV": -1.407, "weight_percent": 27}, {"shift_eV": 0.441, "weight_percent": 70}]}, "valence_edge": {"note": "It isn't well defined, since the dopant spreads its weight over levels that lie well apart.", "split_between": [{"shift_eV": -0.086, "weight_percent": 63}, {"shift_eV": 0.197, "weight_percent": 24}]}, "gap_between_the_cell's_filled_and_empty_bands_at_the_k_points_run_eV": 1.64, "conduction_band_at_the_level_that_one_electron_for_each_dopant_would_reach": {"slope_over_the_undoped_band's": 0.87, "with_only_the_seven_nearest_put_down_to_the_array": 0.87, "with_the_array's_own_slowing": 0.74, "weight_kept_percent": 80, "on_the_dopant_percent": 4.4, "mostly_in_its_shell": "p", "on_the_replaced_atom_when_undoped_percent": 0.6}, "impurity_bands_in_the_gap": [{"mean_eV": 0.13, "range_eV": [0.04, 0.21], "filled_percent": 100, "on_the_dopant_percent": 0, "on_its_neighbours_percent": 20, "can_hold_electrons": 4}, {"mean_eV": 1.43, "range_eV": [1.25, 1.46], "filled_percent": 100, "on_the_dopant_percent": 29, "on_its_neighbours_percent": 53, "can_hold_electrons": 2}], "dopant's_own_levels": [{"shell": "s", "lies": "in the gap", "mean_eV": 1.43, "range_eV": [1.25, 1.46], "filled_percent": 100, "on_the_dopant_percent": 29}], "energies_looked_at_eV": [-1.3, 6.6]}, "TASK, a meta-GGA made for band gaps": {"k_mesh": "3×3×3, through Γ", "spin": "It was run without spin.", "outcome": "It gives no free carriers.", "undoped_gap_eV": 3.779, "conduction_edge": {"shift_eV": 0.332, "weight_kept_percent": 80, "on_the_dopant_percent": 7.7, "split_between": [{"shift_eV": -2.296, "weight_percent": 16}, {"shift_eV": 0.332, "weight_percent": 80}]}, "valence_edge": {"note": "It isn't well defined, since the dopant spreads its weight over levels that lie well apart.", "split_between": [{"shift_eV": -0.076, "weight_percent": 67}, {"shift_eV": 0.265, "weight_percent": 20}]}, "gap_between_the_cell's_filled_and_empty_bands_at_the_k_points_run_eV": 2.512, "conduction_band_at_the_level_that_one_electron_for_each_dopant_would_reach": {"slope_over_the_undoped_band's": 0.86, "with_only_the_seven_nearest_put_down_to_the_array": 0.85, "with_the_array's_own_slowing": 0.73, "weight_kept_percent": 79, "on_the_dopant_percent": 4.8, "mostly_in_its_shell": "p", "on_the_replaced_atom_when_undoped_percent": 0.5}, "scattering_potential_for_electrons_eV_ang3": 200.0, "impurity_bands_in_the_gap": [{"mean_eV": 0.19, "range_eV": [0.1, 0.28], "filled_percent": 100, "on_the_dopant_percent": 0, "on_its_neighbours_percent": 22, "can_hold_electrons": 4}, {"mean_eV": 1.58, "range_eV": [1.48, 1.6], "filled_percent": 100, "on_the_dopant_percent": 31, "on_its_neighbours_percent": 55, "can_hold_electrons": 2}], "dopant's_own_levels": [{"shell": "s", "lies": "in the gap", "mean_eV": 1.58, "range_eV": [1.48, 1.6], "filled_percent": 100, "on_the_dopant_percent": 31}], "energies_looked_at_eV": [-1.2, 7.6]}, "LAK, a meta-GGA made for gaps and bonding": {"k_mesh": "3×3×3, through Γ", "spin": "It was run without spin.", "outcome": "It gives no free carriers.", "undoped_gap_eV": 2.852, "conduction_edge": {"note": "It isn't well defined, since the dopant spreads its weight over levels that lie well apart.", "split_between": [{"shift_eV": -1.51, "weight_percent": 25}, {"shift_eV": 0.43, "weight_percent": 71}]}, "valence_edge": {"note": "It isn't well defined, since the dopant spreads its weight over levels that lie well apart.", "split_between": [{"shift_eV": -0.08, "weight_percent": 65}, {"shift_eV": 0.217, "weight_percent": 22}]}, "gap_between_the_cell's_filled_and_empty_bands_at_the_k_points_run_eV": 1.745, "conduction_band_at_the_level_that_one_electron_for_each_dopant_would_reach": {"slope_over_the_undoped_band's": 0.88, "with_only_the_seven_nearest_put_down_to_the_array": 0.87, "with_the_array's_own_slowing": 0.75, "weight_kept_percent": 80, "on_the_dopant_percent": 4.3, "mostly_in_its_shell": "p", "on_the_replaced_atom_when_undoped_percent": 0.6}, "impurity_bands_in_the_gap": [{"mean_eV": 0.14, "range_eV": [0.05, 0.23], "filled_percent": 100, "on_the_dopant_percent": 0, "on_its_neighbours_percent": 21, "can_hold_electrons": 4}, {"mean_eV": 1.5, "range_eV": [1.34, 1.54], "filled_percent": 100, "on_the_dopant_percent": 30, "on_its_neighbours_percent": 53, "can_hold_electrons": 2}], "dopant's_own_levels": [{"shell": "s", "lies": "in the gap", "mean_eV": 1.5, "range_eV": [1.34, 1.54], "filled_percent": 100, "on_the_dopant_percent": 30}], "energies_looked_at_eV": [-1.3, 6.8]}, "agreement": "The methods agree on the number of free carriers."}, "run_times": ["PBEsol relaxation of a doped cell in VASP, 12 runs (32 to 64 atoms): 125 to 1,493 s each on 8 vCPUs (AMD EPYC, Intel Xeon).", "r²SCAN relaxation of a doped cell in VASP, 8 runs (32 to 64 atoms): 790 to 4,156 s each on 32 vCPUs (AMD EPYC, Intel Xeon).", "r²SCAN relaxation of a doped cell in VASP (32 atoms): 3,508 s on 16 vCPUs (AMD EPYC).", "r²SCAN bands of the doped cell in VASP (64 atoms): 511 s on 32 vCPUs (Intel Xeon).", "r²SCAN bands of the undoped cell in VASP (64 atoms): 362 s on 32 vCPUs (Intel Xeon).", "TASK bands of the doped cell in VASP (64 atoms): 646 s on 32 vCPUs (AMD EPYC).", "TASK bands of the undoped cell in VASP (64 atoms): 498 s on 32 vCPUs (AMD EPYC).", "LAK bands of the doped cell in VASP (64 atoms): 537 s on 32 vCPUs (Intel Xeon).", "LAK bands of the undoped cell in VASP (64 atoms): 369 s on 32 vCPUs (AMD EPYC).", "HSE06 bands of the doped cell in VASP (64 atoms): 2,639 s on 32 vCPUs (AMD EPYC).", "HSE06 bands of the undoped cell in VASP (64 atoms): 3,772 s on 32 vCPUs (Intel Xeon).", "r²SCAN stress of the doped cell in VASP (64 atoms): 949 s on 16 vCPUs (AMD EPYC).", "r²SCAN stress of the undoped cell in VASP (64 atoms): 757 s on 16 vCPUs (AMD EPYC)."]}